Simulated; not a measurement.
{"property": "core-level binding energies and their shifts (XPS)", "surface": "bare Cu₂O(111)", "species": "aniline (aniline), adsorbed whole. Its N is bonded to 1 Cu of the surface.", "structure_from": "r²SCAN+rVV10 in our DFT code relaxed it, after a search with a learned potential. It's the lowest structure found in which the adsorbate stays whole, and its reactions, which may lead lower, weren't searched for. In that functional it lies at -1.81 eV from the clean slab and the free adsorbate.", "series": ["Core levels after adsorption of ammonia and the primary amines, RNH2, on bare Cu₂O(111), changing the group R", "Core levels after adsorption of substituted benzenes on bare Cu₂O(111), changing the substituent", "Core levels after adsorption of aniline on bare oxides, changing the oxide"], "slab": "The slab was cut from the bulk crystal, with 4 trilayers, of which the lowest 2 are held. Its back is bare and relaxed. Here its cell has 32 O, 64 Cu, N, 6 C and 7 H in all, on 1.24 nm², which makes 0.81 of the added species per nm². This is the stoichiometric face, whose singly bonded Cu have sunk sideways, 1.6 Å from their sites, and move easily. A face without them may be more stable, and wasn't tried. The clean face is metastable, as a rearranged form of a slab of 96 atoms lies about 0.1 eV lower in r²SCAN+rVV10.", "definition": "A binding energy is the energy that takes one electron out of that atom's core shell, with the other electrons relaxed and the nuclei held, as in the main line of an X-ray photoelectron spectrum (XPS). It counts from the clean face's vacuum level, with the substrate's own lines held where they are on the clean face, as spectra are aligned in practice. A measured spectrum counts from the sample's Fermi level, and so lies several eV lower, so it's the distances between the lines here, the substrate's included, that compare with one. A shift is this line less the other, so that a positive one is a higher binding energy. Its initial-state part is the change in the depth of the shell's Kohn–Sham level without a hole, and its final-state part is the rest, which is negative where the hole is better screened. Satellites, multiplets and vibrations are left out.", "method": "Plane-wave PAW DFT in VASP 6.6.1, in r²SCAN, HSE06 and PBEsol, all on that one structure, with a cutoff of 450 eV, real-space projectors, Gaussian smearing of 0.05 eV, the Γ point, and the Coulomb kernel cut off across the vacuum. The PAW files are O, Cu, N_GW, C and H. Each energy is the difference of two self-consistent total energies, with and without the hole (ΔSCF). The hole is spherical and has no spin, and the rest of the core is frozen. The runs have no spin. The electron leaves the slab. Our own classical correction turns the thin slab, with a hole in every cell, into a thick solid with one hole. It treats the hole as a charge in a layered dielectric (after Komsa and Pasquarello, Phys. Rev. Lett. 110, 095505, 2013), whose permittivity is the slab's own answer to a field in r²SCAN. With a hole the bands' fillings are held, with few or no empty bands, so VASP's warnings of too few bands and of their order are expected. The energy is minimised until a step gains under 3 meV, or for at most 16 steps (twice, if those still gain over 30), in PBEsol from the ground state's orbitals, and then in each other functional from the last one's. That aims at the state which grows out of the ground state, though where the hole pulls an empty level down, electrons can drift into it. Charges are Bader's, from critic2, and count the hole's own. They're only a rough guide to a shift, since a hole makes its atom's basin swell, and the border between two atoms of one element moves easily. So a species' gain of Bader electrons overstates what the hole draws from the slab, most of all where its atom is bonded to the surface. A bond here is a distance within about 0.4 Å of the sum of two covalent radii.", "scale": "The calculation gives only differences, so each functional is made to match one measured line of each element, which no shift depends on: N 1s at 405.52 eV in NH3 gas (as given by Jana and Herbert, 2023); C 1s at 290.84 eV in CH4 gas (as given by Wang and Chong, 2025); Cu 2p3/2 at 932.7 eV from the Fermi level in copper (as given by the X-Ray Data Booklet), with HSE06 made to match r²SCAN on Cu(hfac)(vtms) gas instead; O 1s at 539.9 eV in H2O gas (as given by Ozaki et al., 2016). ", "known_errors": "Our lab check was on OH, water and small molecules on oxides, half of them on TiO₂. r²SCAN missed 14 measured shifts between two lines of one element in one sample by 0.30 eV on average, or 11% of their mean size (HSE06 by 0.31 eV and PBEsol by 0.29 eV), and by 1.1 at most, and had the right sign in 14 of the 14 of 0.2 eV or more. It missed 4 distances between lines of unlike elements by 0.34 eV on average, or 0.16% (HSE06 by 0.26 eV and PBEsol by 0.53 eV), and by 0.5 at most. That met our own marks. It had no case like this one, with such a species on this sort of substrate, so these values' errors may be larger. A transition metal's own line in a compound is less sure: r²SCAN missed 6 measured shifts of Ti, Cr, Fe and Co between gases by 0.45 eV on average, or 18% (HSE06 by 0.30 eV). The scale of Cu is set in a metallic crystal, and carries over to other materials less well. On such scales r²SCAN's binding energies of gases were off from measurements by -0.1 to +0.1 eV for Sn, -1.2 to -0.3 eV for Ti, -1.1 to -0.3 eV for Cr, +0.3 to +0.4 eV for Fe and +0.2 to +0.9 eV for Co (at most 0.3%), and no other element was tested. A distance between such a line and another element's has that error too, and shifts between like compounds should be surer. On the molecules by which we chose the PAW files, r²SCAN's shifts differed on average from those of all-electron PySCF, whose whole core relaxes, by 0.04 eV for N (1%; 8 molecules; 0.02 eV in the final-state part alone), 0.05 eV for C (1%; 10 molecules; 0.03 eV in the final-state part alone), 0.09 eV for Cu (16%; 3 molecules; 0.10 eV in the final-state part alone) and 0.03 eV for O (2%; 8 molecules; 0.05 eV in the final-state part alone). In tests on a few insulators and semiconductors, a line moved by 0.03 eV on average and 0.16 at most with the holes twice as far apart, at the same coverage (21 holes, in PBEsol); by 0.03 eV on average and 0.10 at most with a thicker slab (9 holes, in PBEsol); by 0.01 eV on average and 0.08 at most with a finer k-mesh (15 holes, in PBEsol); by 0.03 eV on average and 0.13 at most with a cutoff of 600 eV and exact projectors (9 holes, in r²SCAN). Between our thin slabs of one compound, the distance of the substrate's own lines from each other varies by up to about 0.4 eV (0.7 in SrTiO₃). No shift of a surface species from a free molecule was checked against measurements, and such a one also has the error of the face's vacuum level. The lines are for this coverage, and include the field of the species in the other cells. In three PBEsol tests outside metals, a quarter of the coverage moved a line by 0.14 to 0.37 eV, or 14 to 27% of the species' change to the vacuum level. A line also depends on its structure: bonds 0.02 Å shorter moved one molecule's Hf 4f by 0.22 eV.", "doubts_on_the_structure": ["Its slab is in a rearranged form, 0.1 eV below that of the clean face whose lines are given here, and its energy counts from that lower one."], "substrate": {"about": "Its own lines are of a hole on one atom near the clean slab's middle, which is only 4 Å under its outermost atoms, moved by their initial-state shifts to the mean of that element's atoms there.", "binding_energy_eV": {"Cu 2p3/2": {"r²SCAN": 937.39, "HSE06": 937.46, "PBEsol": 937.4}, "O 1s": {"r²SCAN": 535.73, "HSE06": 535.67, "PBEsol": 536.01}}, "standard_deviation_of_those_atoms'_levels_in_r²SCAN_eV": {"Cu": 0.1, "O": 0.0}, "electronic_permittivity_in_the_slab's_middle_in_r²SCAN": 9.8, "change_of_the_vacuum_level_from_the_clean_face's_in_r²SCAN_eV": -0.98}, "lines": [{"line": "N 1s", "atom": "N1", "which_is": "N in aniline, bonded to 2 H and C, and to Cu of the surface", "atoms_like_it_with_itself": 1, "bond_lengths_ang": {"H": [1.02, 1.02], "C": [1.45], "surface Cu": [1.94]}, "height_over_the_clean_face's_outermost_heavy_atom_ang": 1.4, "binding_energy_eV": {"r²SCAN": 406.16, "HSE06": 406.25, "PBEsol": 406.13}, "shifts": [{"from": "free aniline's N bonded to 2 H and C", "eV": {"r²SCAN": 0.87, "HSE06": 0.97, "PBEsol": 0.82}, "initial-state_part_in_r²SCAN_eV": 2.72, "final-state_part_in_r²SCAN_eV": -1.85}], "in_r²SCAN": {"bader_charge_without_and_with_the_hole_e": [-1.22, -1.28], "species'_gain_of_bader_electrons_with_the_hole": 0.26, "correction_for_the_hole's_images_already_included_eV": 2.58}}, {"line": "C 1s", "atom": "C2", "which_is": "C in aniline, bonded to 2 C and N", "atoms_like_it_with_itself": 1, "bond_lengths_ang": {"C": [1.39, 1.39], "N": [1.45]}, "height_over_the_clean_face's_outermost_heavy_atom_ang": 1.9, "doubt": "Its energy was slow to settle, probably as electrons drifted into a level that the hole pulls down. So every functional's value may include some or all of that transfer, and a measured line may be split, or lie higher. ", "binding_energy_eV": {"r²SCAN": 291.13, "HSE06": 291.28, "PBEsol": 291.16}, "shifts": [{"from": "free aniline's C bonded to N and 2 C", "eV": {"r²SCAN": -0.21, "HSE06": -0.13, "PBEsol": -0.24}, "initial-state_part_in_r²SCAN_eV": 1.57, "final-state_part_in_r²SCAN_eV": -1.78}], "in_r²SCAN": {"bader_charge_without_and_with_the_hole_e": [0.15, -0.89], "species'_gain_of_bader_electrons_with_the_hole": 0.25, "correction_for_the_hole's_images_already_included_eV": 2.65}}, {"line": "C 1s", "atom": "C3", "which_is": "C in aniline, bonded to H and 2 C", "atoms_like_it_with_itself": 5, "bond_lengths_ang": {"H": [1.08], "C": [1.39, 1.39]}, "height_over_the_clean_face's_outermost_heavy_atom_ang": 2.5, "doubt": "Its energy was slow to settle, probably as electrons drifted into a level that the hole pulls down. So every functional's value may include some or all of that transfer, and a measured line may be split, or lie higher. ", "binding_energy_eV": {"r²SCAN": 289.86, "HSE06": 290.04, "PBEsol": 289.91}, "shifts": [{"from": "free aniline's C bonded to H and 2 C (the one at 290.08 eV in r²SCAN, 1.39 and 1.39 Å from its heavy neighbours)", "eV": {"r²SCAN": -0.22, "HSE06": -0.1, "PBEsol": -0.22}, "initial-state_part_in_r²SCAN_eV": 1.43, "final-state_part_in_r²SCAN_eV": -1.65}], "in_r²SCAN": {"bader_charge_without_and_with_the_hole_e": [-0.01, -1.24], "species'_gain_of_bader_electrons_with_the_hole": 0.28, "range_of_the_like_atoms'_initial-state_shifts_from_this_one_eV": [-0.14, 0.04], "correction_for_the_hole's_images_already_included_eV": 2.72}}, {"line": "Cu 2p3/2", "atom": "Cu4", "which_is": "surface Cu bonded to O, and to N of the species", "atoms_like_it_with_itself": 1, "bond_lengths_ang": {"O": [1.85], "species N": [1.94]}, "height_over_the_clean_face's_outermost_heavy_atom_ang": -0.6, "binding_energy_eV": {"r²SCAN": 937.86, "HSE06": 937.93, "PBEsol": 937.84}, "shifts": [{"from": "the substrate's own line", "eV": {"r²SCAN": 0.46, "HSE06": 0.47, "PBEsol": 0.45}, "initial-state_part_in_r²SCAN_eV": 0.01, "final-state_part_in_r²SCAN_eV": 0.45}], "in_r²SCAN": {"bader_charge_without_and_with_the_hole_e": [0.52, 1.08], "correction_for_the_hole's_images_already_included_eV": 2.26}}], "agreement_of_the_functionals": {"shifts_whose_sign_they_agree_on": 4, "shifts_whose_sign_they_disagree_on": 0, "their_mean_span": "0.10 eV, or 23% of the shifts' mean size"}, "clean_face's_top_atoms'_binding_energies_in_r²SCAN_eV": ["Cu bonded to 2 O, 0.7 Å deep: 937.66", "Cu bonded to O, 1.2 Å deep: 937.54"], "structure": {"about": "In Å, with z along the outward normal. The atoms with lines are numbered, and the rest of the species and the slab's nearest atoms follow.", "cell_ang": [[11.965, 0.0, 0.0], [-5.982, 10.362, 0.0], [0.0, 0.0, 22.0]], "atoms": ["N1 0.00 0.00 0.00", "C2 -0.27 -1.31 0.55", "C3 -1.86 -3.00 1.18", "Cu4 -0.26 0.09 -1.92", "C -1.59 -1.69 0.78", "C -0.82 -3.92 1.33", "C 0.49 -3.51 1.12", "C 0.77 -2.21 0.73", "H 0.97 0.26 0.17", "H -0.59 0.72 0.42", "H -2.40 -1.00 0.62", "H -2.88 -3.30 1.34", "H -1.04 -4.94 1.61", "H 1.30 -4.22 1.24", "H 1.79 -1.90 0.53", "O -0.66 0.18 -3.73", "O 2.74 -1.37 -1.57", "O -3.68 -2.08 -1.42", "Cu 1.23 -2.19 -2.20", "Cu 0.83 2.66 -2.08", "Cu 0.87 -0.58 -4.45", "Cu 2.67 0.32 -2.19", "O -0.75 3.08 -1.28", "Cu -2.23 2.30 -1.93", "Cu -2.06 -2.60 -2.06", "Cu -3.81 -0.40 -2.09", "Cu -0.68 1.89 -4.45", "Cu -2.13 -0.71 -4.43", "O -0.33 -3.16 -2.41", "O -0.33 -6.63 -1.29", "Cu -0.33 -4.94 -1.93", "Cu 3.98 -2.55 -2.09", "O 2.58 2.16 -2.41"]}, "run_times": ["the ground state of a slab in VASP, in PBEsol and then r²SCAN and then HSE06, with its answer to a field (110 atoms): 2,260 s on 16 vCPUs (Intel Xeon).", "a core hole of a slab in VASP, in PBEsol and then r²SCAN and then HSE06, 4 runs (110 atoms): 2,029 to 2,301 s each on 16 vCPUs (AMD EPYC, Intel Xeon).", "a core hole of a slab in VASP, in r²SCAN and then HSE06 (110 atoms): 2,090 s on 16 vCPUs (AMD EPYC)."]}